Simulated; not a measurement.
{"formula": "Fe3Co", "space_group": "Fm-3m", "property": "magnetocrystalline anisotropy and orbital moments", "method": {"name": "r²SCAN with spin–orbit coupling, by second variation with a local stand-in for r²SCAN's exchange–correlation kernel in the spins' response", "program": "dft", "known_error": "We haven't tested its orbital moments against measurements."}, "notes": ["Orbital moments are means over a site's atoms, within atomic spheres, in second variation, and positive where parallel to the atom's spin.", "The finest k-mesh has 729 points, with 39 empty bands and a smearing of 0.1 eV.", "An element's sites are numbered as they come in the structure.", "The remaining notes are on the crystal's structure and ground state.", "r²SCAN puts the magnetic metals Cr, Fe and Co too low in energy beside many of their compounds, so one that has been made can seem unstable, most of all where that element is among its competing phases.", "r²SCAN can give a metal moments that are too large, or that the real one lacks, and can choose the wrong order."], "caution": "The crystal's structure or ground state is in some doubt; see the notes after the results.", "structure": {"cell": {"a": 5.676}, "sites": [["Fe", "4a", 0, 0, 0], ["Fe", "8c", 0.25, 0.25, 0.25], ["Co", "4b", 0.5, 0.5, 0.5]], "relaxed_in": "r²SCAN", "starting_structure": "an ordered model of a disordered alloy, made by putting other elements into a structure from the Materials Project or the Crystallography Open Database and relaxing it with the learned potential PET-OMat"}, "values": {"anisotropy_constant_MJ_per_m3": null, "spin_magnetisation_T": 2.47, "orbital_moments_μB": {"spins along a": {"Fe1": 0.045, "Fe2": 0.043, "Co": 0.069}}}, "measured": ["Measured on Fe3Co (phase not stated): saturation magnetisation 2.504 T (298 K)."], "ground_state": {"method": "r²SCAN", "program": "dft", "energy_above_hull_meV_per_atom": 17, "magnetic_order": "ferromagnetic"}, "notes_on_the_results": {"notes": ["Spin–orbit coupling is added to the collinear state by second variation. In r²SCAN the spin moments within atomic spheres are Fe1 2.61, Fe2 2.86, Co 1.95 μB.", "The crystal and its order are cubic, so to second order in the coupling no direction is favoured. The fourth-order constant that is left isn't calculated. In a metal it is usually some hundredths of a MJ/m³, but can be much more where an atom has a large orbital moment.", "The remaining notes are on the crystal's structure and ground state.", "Another structure of this formula, one from the Materials Project in space group P4/mmm, lies 11 meV per atom below the crystal."]}, "run_times": {"this_property": ["r²SCAN single point with force-theorem magnetic anisotropy (4 atoms, 9×9×9 k-mesh, spin-polarised): 12 s on 4 vCPUs (AMD EPYC)."]}}